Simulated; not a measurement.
{"material": "amorphous SiO₂/largely crystalline HfO₂ with an oxide layer of Nb, at 3.6×10¹⁴ cations/cm²", "family": "thinner and thicker dipole layers between amorphous silica and largely crystalline hafnia", "design": {"dopant": "Nb", "codopant": null, "share": 50, "cations": 4}, "added_cations_1e14_per_cm2": {"Nb": 3.63}, "method": "Learned potentials made this structure. NEP89 quenched the two films, and PET-MAD relaxed them, and then, with every mass set to 25 u, melted the middle of the stack at 5000 K, held it at 3200 K for 4.5 ps, cooled it to 1400 K in 9 ps and then to 100 K, and relaxed it. r²SCAN at 500 eV (PAW, Γ point, dipole correction) then relaxed it for up to 12 steps, towards 0.12 eV/Å. Atoms tagged 0 stayed where the potentials put them, and those tagged 2 moved as one body. The undoped stacks' and crystalline oxides' values were calculated beforehand in the DFT code, with the same PAW files. A threshold shift is the vacuum step of a blank, which is the same stack with a layer of HfO₂, less this stack's. The blank's layer has as many cations as this one. What HSE06 adds to the blank is taken from a blank with eight. No cell was tested for whether bonds still join the silica to the hafnia.", "check_against_measurements": "At this dose the method failed its check. With La, Al and Y, mean shifts from the blank were 0.165 V off, where predicting no shift gives 0.166, though the three came out in the measured order. From the stack with no layer, which wasn't the check's zero, they were 0.05 V off. The measured values were interpolated or scaled from other doses, and the other elements and quantities are unchecked at this one. No measured shift was compared for Nb.", "limits": "There is no silicon channel, gate metal or fixed charge, and the layer was put at the interface by hand. The potentials have no explicit long-range electrostatics. PET-MAD's energies favour large dipoles more than r²SCAN's do, so it probably exaggerates differences between layers. The slab's free faces can set its gap. The melt's height is fixed by an assumed volume for each oxide, which the added thickness mostly repeats.", "note": "This is one small glass. Its step scatters from glass to glass by 0.6 to 1.2 V, depending on the layer, so only the mean of many is a prediction. A state's shares are as the DFT code divides it among the atoms, and another division would give other shares.", "zero_of_the_shifts": "The blank only adds HfO₂ to HfO₂, which should shift nothing, yet its vacuum step lies 0.21 ± 0.05 V from that of the stack with no layer, for an unknown cause. So the zero of these shifts is unsure by about that much, and those from the blank were mostly more negative than the measured ones.", "threshold_shift_of_all_cells_V": {"mean": -0.245, "standard_error": 0.067, "cells": 128, "mean_from_the_stack_with_no_layer": -0.032}, "r2SCAN": {"vacuum_step_hafnia_less_silica_eV": -0.873, "slab_gap_eV": 3.307, "highest_filled_state_shares": {"O": 0.95, "Si": 0.0, "Hf": 0.05, "Nb": 0.0}, "lowest_empty_state_shares": {"O": 0.31, "Si": 0.01, "Hf": 0.04, "Nb": 0.64}, "threshold_shift_V": -0.722, "largest_force_left_eV_per_angstrom": 0.099, "dopants": {"Nb": {"effective_coordination_number": 4.46, "oxygen_bond_angstrom": 1.905, "share_of_its_oxygens_on_Si": 0.53, "share_of_its_oxygens_on_Hf": 0.41}}, "Si_O_Si_bridges": 42, "oxygens_on_one_Si": 12, "O_O_bonds": 0}, "structure_from_the_learned_potentials": {"cell_angstrom": [10.5, 10.5, 28.0], "elements": "O O Si O O O O O O Si Si O Si Si Si O O O Si O O O Si O O O Si Si O O Si O O O Si O Si O O Si O O O O O Si O Si O Si Si O O Si Si Si O O O O O Si O O O O Si Si O O O O Hf O O Hf Hf O O Hf O O O Hf O O O O O O O O O Hf O O O Hf Hf O O Hf O Hf O O Hf O Hf O Hf O O O Hf O Hf Hf O O O O O Hf Hf O Hf Hf Hf Hf O O O O O O Hf O O O O Hf O O O O O Nb O O Nb O Nb O O O O Nb", "tags": "01111011100000101111101111100001011011100010001001100011011011101101010121122121111122211211222211222111122221212111122222112112111111221122222211111111111111", "positions_angstrom": [[4.499, 5.243, 8.006], [1.998, 2.074, 9.459], [6.362, 4.702, 11.692], [1.349, 2.556, 15.069], [4.687, 6.999, 9.921], [5.368, 9.921, 7.835], [7.661, 4.624, 12.642], [0.646, 10.394, 9.487], [9.461, 6.423, 10.918], [0.792, 3.009, 8.656], [7.914, 2.068, 6.382], [8.447, 5.785, 8.515], [2.76, 0.124, 5.641], [0.438, 2.083, 5.871], [8.554, 6.97, 9.668], [2.792, 8.955, 5.228], [3.143, 8.299, 13.123], [9.343, 8.329, 9.146], [0.42, 6.849, 11.531], [7.177, 7.529, 10.315], [0.761, 8.308, 10.939], [0.823, 3.657, 5.487], [5.734, 7.462, 11.096], [6.107, 1.248, 9.833], [9.234, 9.954, 11.263], [7.682, 1.422, 11.989], [0.279, 3.228, 11.494], [3.788, 9.513, 8.029], [1.086, 4.467, 7.937], [6.609, 2.054, 5.377], [2.963, 7.455, 6.059], [5.259, 8.832, 11.753], [4.731, 3.863, 5.751], [5.767, 3.197, 11.826], [4.799, 5.42, 9.554], [4.02, 1.155, 5.223], [2.621, 4.794, 11.538], [1.521, 5.833, 10.956], [5.765, 6.167, 12.135], [8.201, 5.135, 7.058], [9.337, 1.757, 5.629], [6.716, 5.608, 6.489], [10.311, 1.786, 12.041], [8.079, 3.522, 7.086], [2.84, 0.066, 7.261], [6.01, 0.874, 8.251], [6.28, 4.863, 10.039], [5.057, 2.26, 5.909], [9.622, 5.495, 6.288], [9.096, 0.71, 12.249], [6.164, 1.664, 11.424], [3.342, 8.028, 7.536], [1.396, 0.926, 5.181], [5.08, 5.308, 6.476], [2.097, 0.511, 9.945], [8.951, 4.552, 13.568], [7.493, 1.018, 7.572], [2.367, 0.311, 11.566], [3.22, 5.335, 12.916], [1.676, 6.366, 6.076], [3.712, 4.57, 10.382], [4.06, 0.525, 15.734], [10.312, 3.336, 9.92], [4.261, 6.503, 5.678], [3.337, 9.988, 9.522], [9.212, 5.73, 14.619], [0.707, 5.04, 6.425], [10.222, 9.262, 10.162], [0.707, 1.94, 7.453], [1.858, 3.382, 11.745], [5.08, 1.998, 7.522], [5.108, 0.799, 12.235], [9.002, 4.592, 21.28], [5.3, 2.12, 18.894], [5.395, 10.097, 18.961], [3.751, 2.006, 22.385], [7.251, 2.006, 22.387], [3.818, 4.682, 17.192], [5.5, 5.955, 22.76], [1.941, 8.654, 17.308], [2.003, 10.167, 19.182], [3.436, 0.354, 14.248], [3.82, 7.826, 17.3], [8.991, 8.71, 17.476], [0.247, 8.729, 21.004], [9.003, 3.15, 22.809], [3.75, 8.728, 21.001], [7.281, 7.53, 17.075], [9.418, 0.418, 13.842], [3.754, 6.006, 20.802], [4.195, 2.054, 16.42], [0.157, 4.389, 17.23], [7.245, 8.727, 21.002], [8.995, 9.841, 21.287], [7.248, 6.008, 20.802], [8.996, 0.706, 22.759], [2.018, 4.867, 19.092], [0.287, 5.987, 18.708], [5.498, 9.845, 21.29], [7.255, 3.478, 20.993], [2.0, 3.148, 22.803], [0.211, 0.858, 18.658], [7.166, 2.285, 17.155], [5.524, 3.527, 17.5], [8.977, 4.802, 19.143], [0.251, 6.009, 20.8], [5.503, 4.594, 21.278], [5.499, 0.71, 22.766], [0.247, 7.252, 22.39], [9.039, 10.084, 19.174], [3.749, 7.252, 22.39], [3.062, 10.413, 16.923], [8.994, 8.396, 22.814], [5.497, 4.802, 19.138], [8.816, 3.496, 17.555], [1.91, 7.336, 18.837], [7.25, 6.226, 18.685], [0.249, 2.005, 22.384], [1.998, 5.953, 22.756], [3.753, 3.477, 20.992], [1.999, 0.706, 22.757], [0.246, 0.758, 20.8], [0.115, 7.175, 17.021], [7.205, 0.917, 18.677], [7.245, 7.252, 22.391], [0.248, 9.856, 17.281], [2.019, 3.84, 16.646], [1.998, 9.84, 21.285], [5.691, 8.754, 17.366], [3.758, 6.232, 18.678], [9.028, 7.317, 18.949], [9.009, 2.114, 18.991], [1.888, 2.146, 18.194], [7.209, 4.76, 17.221], [3.756, 0.758, 20.803], [1.998, 8.395, 22.813], [3.548, 1.019, 18.647], [9.343, 8.493, 15.285], [7.246, 0.758, 20.803], [0.251, 3.478, 20.99], [5.496, 8.399, 22.819], [2.002, 4.592, 21.278], [8.999, 5.955, 22.758], [5.501, 3.152, 22.805], [9.874, 1.716, 16.699], [8.941, 3.22, 14.575], [7.44, 10.015, 17.304], [10.165, 1.841, 14.909], [5.32, 10.056, 15.854], [10.148, 4.319, 12.509], [3.766, 9.97, 12.55], [0.523, 6.995, 13.145], [3.071, 6.686, 14.29], [4.618, 6.645, 15.02], [1.883, 5.431, 15.403], [1.79, 8.041, 15.336], [5.552, 7.302, 18.958], [10.481, 7.158, 15.018]]}, "structure_after_r2SCAN": {"cell_angstrom": [10.5, 10.5, 28.0], "elements": "O O Si O O O O O O Si Si O Si Si Si O O O Si O O O Si O O O Si Si O O Si O O O Si O Si O O Si O O O O O Si O Si O Si Si O O Si Si Si O O O O O Si O O O O Si Si O O O O Hf O O Hf Hf O O Hf O O O Hf O O O O O O O O O Hf O O O Hf Hf O O Hf O Hf O O Hf O Hf O Hf O O O Hf O Hf Hf O O O O O Hf Hf O Hf Hf Hf Hf O O O O O O Hf O O O O Hf O O O O O Nb O O Nb O Nb O O O O Nb", "tags": "01111011100000101111101111100001011011100010001001100011011011101101010121122121111122211211222211222111122221212111122222112112111111221122222211111111111111", "positions_angstrom": [[4.499, 5.243, 8.006], [1.962, 2.016, 9.457], [6.277, 4.516, 11.598], [1.006, 2.299, 15.06], [4.625, 6.905, 9.984], [5.368, 9.921, 7.835], [7.706, 4.361, 12.284], [0.634, 10.27, 9.327], [9.392, 6.343, 10.885], [0.792, 3.009, 8.656], [7.914, 2.068, 6.382], [8.447, 5.785, 8.515], [2.76, 0.124, 5.641], [0.438, 2.083, 5.871], [8.477, 6.932, 9.678], [2.792, 8.955, 5.228], [2.868, 8.139, 13.119], [9.267, 8.246, 9.076], [0.347, 6.753, 11.47], [7.104, 7.445, 10.373], [0.703, 8.204, 10.853], [0.823, 3.657, 5.487], [5.666, 7.324, 11.178], [6.038, 1.188, 9.831], [9.167, 9.887, 11.068], [7.506, 1.197, 11.993], [0.248, 3.104, 11.49], [3.788, 9.513, 8.029], [1.086, 4.467, 7.937], [6.609, 2.054, 5.377], [2.963, 7.455, 6.059], [5.121, 8.634, 11.889], [4.731, 3.863, 5.751], [5.624, 3.048, 11.829], [4.715, 5.345, 9.566], [4.02, 1.155, 5.223], [2.546, 4.697, 11.585], [1.455, 5.715, 10.952], [5.732, 5.964, 12.142], [8.201, 5.135, 7.058], [9.337, 1.757, 5.629], [6.716, 5.608, 6.489], [10.142, 1.688, 11.97], [8.079, 3.522, 7.086], [2.84, 0.066, 7.261], [6.01, 0.874, 8.251], [6.182, 4.719, 9.971], [5.057, 2.26, 5.909], [9.622, 5.495, 6.288], [8.969, 0.558, 12.126], [6.002, 1.509, 11.438], [3.342, 8.028, 7.536], [1.396, 0.926, 5.181], [5.08, 5.308, 6.476], [2.029, 0.436, 9.882], [8.819, 4.3, 13.408], [7.493, 1.018, 7.572], [2.15, 0.149, 11.496], [3.069, 5.278, 12.992], [1.676, 6.366, 6.076], [3.642, 4.5, 10.419], [3.484, 0.147, 15.59], [10.306, 3.301, 9.914], [4.261, 6.503, 5.678], [3.329, 9.961, 9.522], [8.88, 5.487, 14.464], [0.707, 5.04, 6.425], [10.197, 9.17, 10.04], [0.707, 1.94, 7.453], [1.828, 3.25, 11.763], [5.08, 1.998, 7.522], [4.877, 0.645, 12.163], [8.356, 4.096, 21.071], [4.729, 1.696, 18.806], [4.72, 9.647, 18.646], [3.104, 1.509, 22.177], [6.604, 1.51, 22.179], [3.319, 4.32, 17.006], [4.853, 5.458, 22.552], [1.297, 8.307, 17.322], [1.399, 9.711, 18.98], [2.964, 0.237, 14.065], [3.123, 7.473, 17.295], [8.365, 8.316, 17.264], [-0.4, 8.232, 20.795], [8.357, 2.654, 22.601], [3.104, 8.232, 20.792], [6.746, 7.032, 16.816], [9.301, 0.117, 13.67], [3.108, 5.51, 20.593], [3.707, 1.587, 16.384], [-0.512, 4.094, 17.0], [6.598, 8.23, 20.794], [8.349, 9.344, 21.078], [6.602, 5.512, 20.593], [8.35, 0.21, 22.551], [1.396, 4.401, 18.749], [-0.378, 5.617, 18.506], [4.852, 9.348, 21.081], [6.609, 2.982, 20.785], [1.353, 2.651, 22.594], [-0.389, 0.496, 18.476], [6.574, 1.812, 16.991], [4.946, 3.065, 17.368], [8.346, 4.349, 18.956], [-0.395, 5.512, 20.592], [4.857, 4.098, 21.07], [4.853, 0.213, 22.558], [-0.399, 6.755, 22.181], [8.359, 9.633, 18.961], [3.103, 6.756, 22.181], [2.439, 10.028, 16.706], [8.348, 7.9, 22.606], [4.895, 4.368, 18.972], [8.214, 3.051, 17.377], [1.259, 6.883, 18.796], [6.65, 5.769, 18.462], [-0.397, 1.508, 22.175], [1.352, 5.456, 22.548], [3.107, 2.98, 20.783], [1.352, 0.209, 22.548], [-0.4, 0.261, 20.592], [-0.391, 6.9, 16.878], [6.555, 0.406, 18.463], [6.599, 6.756, 22.182], [-0.391, 9.514, 17.124], [1.443, 3.61, 16.66], [1.352, 9.343, 21.076], [5.071, 8.18, 16.935], [3.156, 5.833, 18.516], [8.416, 6.876, 18.738], [8.4, 1.669, 18.806], [1.294, 1.716, 18.05], [6.604, 4.294, 17.017], [3.11, 0.261, 20.594], [1.352, 7.899, 22.604], [3.015, 0.561, 18.457], [8.844, 8.198, 15.102], [6.6, 0.262, 20.595], [-0.395, 2.981, 20.781], [4.85, 7.903, 22.61], [1.356, 4.095, 21.07], [8.353, 5.458, 22.55], [4.855, 2.656, 22.596], [9.352, 1.387, 16.52], [8.664, 2.933, 14.334], [6.764, 9.522, 17.056], [9.863, 1.562, 14.788], [4.689, 9.61, 15.552], [10.165, 4.18, 12.542], [3.537, 9.793, 12.493], [0.344, 6.853, 13.078], [2.72, 6.599, 14.372], [4.262, 6.801, 15.204], [1.463, 5.3, 15.392], [1.332, 7.877, 15.246], [4.983, 6.861, 18.671], [10.084, 6.946, 14.873]]}, "run_times": ["melt and quench of 2 cells with the learned potential PET-MAD, 64 runs (158 atoms): 1,985 to 5,702 s each on 4 vCPUs (AMD EPYC, Intel Xeon).", "r²SCAN relaxation, 128 runs (158 atoms): 85 to 743 s each on 16 vCPUs (AMD EPYC, Intel Xeon).", "HSE06 single point, 4 runs (158 atoms): 402 to 542 s each on 16 vCPUs (AMD EPYC)."]}